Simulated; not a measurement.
{"molecule": "HfCp2(NH2)2", "what": "The cross section and rate for the ionisation of diamidobis(cyclopentadienyl)hafnium by electrons, with its polarisability, in the gas", "formula": "C10H14HfN2", "ligands": {"Cp": "cyclopentadienyl", "NH2": "amido"}, "about": "Each species is calculated as one molecule in vacuum, in its lowest form found. Molecules are chosen to fill series, and some have never been made.", "series": ["The ions of Hf(NH2)2X2, in the gas", "The ions of HfCp2X2, in the gas", "The ions of HfCpₙ(NH2)2, in the gas", "The ions of HfCp₄₋ₙ(NH2)ₙ, in the gas", "The ions of HfCp2(NH2)ₙ, in the gas"], "method": {"structure": "The lowest form found of the neutral, a singlet, from starts that the learned potential OrbMol-v2 proposed. It was relaxed in ωB97X-D3(BJ), in PySCF.", "cross_section": "The binary-encounter-Bethe (BEB) model of Kim and Rudd (Phys. Rev. A 50, 3954), a formula with no fitted constant, on the binding and kinetic energies of Hartree–Fock orbitals from PySCF 2.15.1. Those are in def2-TZVP. The level with the largest share (85%) of the orbital that ωB97X-D3(BJ)'s ion lacks is moved to ωB97M-V's vertical ionisation energy, as is any that lies above that, and the others keep Hartree–Fock's energies, which are often too deep. The rates depend strongly on those levels, so they're rougher than the peak. It's the total over all the ions that a collision gives, but leaves out excitation followed by autoionisation. Orbitals of like energies are listed together. Atoms beyond Ne have that basis uncontracted, and SBKJC core potentials, after Huo and Kim (Chem. Phys. Lett. 319, 576). Ionisation from those cores is left out.", "on_G₀W₀'s_levels": "The same sum, on ωB97X-D3(BJ)'s orbitals in that basis, with their binding energies from PySCF's G₀W₀ (density-fitted, by analytic continuation), and with no level moved. Each estimates a band of the photoelectron spectrum, without spin–orbit coupling, though beyond about 20 eV a real band often breaks up into satellites. Levels that DFT puts deeper than 40 eV only keep DFT's energies, and are marked so. A level's make-up is Löwdin's, in the free atoms' orbitals.", "dipole_and_polarisability": "ωB97M-V without its VV10 term, in PySCF, with all electrons in x2c-TZVPPall and diffuse functions. The polarisability is the electronic part alone, from the dipole in small static fields."}, "checks_against_measurements": ["On 1 measured peak cross section of a transition metal's compound, BEB on Hartree–Fock's levels is off by 0.30 Å² (2.0%), but that is too few to judge. BEB on G₀W₀'s levels is off by 9.7%.", "The rates, and the cross sections away from the peak, aren't checked.", "On 23 measured first photoelectron bands of transition metals' compounds (mostly closed shells), G₀W₀ is off by a mean of 0.25 eV (2.6%) and at most 0.7 eV, which passes the limit of 5% that was set beforehand. Their deeper levels aren't checked.", "On 16 measured polarisabilities (of hydrides, halides, three metallocenes and OsO4), ωB97M-V is off by a mean of 0.31 Å³ (3.6%), which passes the limit of 6% that was set beforehand, as do its trends. It had no case like this one, so this counts as unchecked."], "vertical_ionisation_energy_eV": {"ωB97M-V": 7.59, "PBE0-D3(BJ)": 7.19, "r²SCAN-D4": 7.02, "B2GP-PLYP-D3(BJ)": 7.43}, "Hartree–Fock_orbitals_[binding_eV,kinetic_eV,electrons]": [[8.3, 37.1, 2, "moved to the ionisation energy"], [8.7, 30.8, 2], [9.2, 30.2, 2], [9.7, 28.6, 2], [9.9, 32.9, 2], [10.3, 35.6, 2], [13.1, 41.3, 4], [14.0, 28.4, 2], [14.4, 36.6, 8], [15.1, 34.2, 8], [15.6, 25.1, 2], [16.2, 34.2, 4], [19.4, 26.0, 4], [20.2, 35.6, 8], [26.3, 41.3, 8], [28.7, 49.6, 4], [32.0, 38.5, 4], [44.1, 42.8, 6], [80.7, 33.1, 2], [305.7, 435.9, 20], [421.3, 601.9, 4]], "BEB_cross_section_Å²": {"8 eV": 0.0913, "10 eV": 1.02, "12 eV": 2.95, "15 eV": 5.91, "20 eV": 12.2, "30 eV": 21.6, "50 eV": 29.4, "70 eV": 31.0, "100 eV": 30.2, "200 eV": 24.0, "500 eV": 14.1, "1000 eV": 8.53}, "its_peak": {"eV": 74, "Å²": 31.1}, "BEB_rate_coefficient_for_Maxwellian_electrons_m³_per_s": {"kT = 2 eV": {"value": 1.5e-15, "with_the_methods'_highest_and_lowest_ionisation_energies": [1.5e-15, 1.7e-15]}, "kT = 3 eV": {"value": 9.1e-15, "with_the_methods'_highest_and_lowest_ionisation_energies": [9.1e-15, 1e-14]}, "kT = 5 eV": {"value": 4.9e-14, "with_the_methods'_highest_and_lowest_ionisation_energies": [4.9e-14, 5.2e-14]}, "kT = 10 eV": {"value": 2.3e-13, "with_the_methods'_highest_and_lowest_ionisation_energies": [2.3e-13, 2.3e-13]}}, "on_G₀W₀'s_levels": {"G₀W₀_levels_[binding_eV,kinetic_eV,electrons,make-up]": [[7.6, 41.8, 2, "76% N 2p, 23% C 2p"], [8.5, 32.6, 2, "86% C 2p"], [8.9, 32.8, 2, "70% C 2p"], [9.1, 34.6, 2, "59% N 2p, 27% C 2p"], [9.3, 31.1, 4, "70% C 2p"], [11.7, 42.7, 4, "66% N 2p"], [12.8, 30.8, 2, "86% C 2p"], [13.1, 37.1, 8, "78% C 2p"], [13.7, 34.9, 8, "70% C 2p, 26% H 1s"], [14.0, 25.6, 2, "78% C 2p"], [15.0, 34.9, 4, "58% N 2p, 30% H 1s"], [17.5, 26.5, 4, "56% C 2p, 30% H 1s"], [18.0, 36.3, 8, "49% C 2p, 25% C 2s"], [22.5, 42.0, 8, "54% C 2s, 29% C 2p"], [24.5, 50.2, 4, "60% N 2s, 30% H 1s"], [26.9, 39.1, 4, "62% C 2s, 24% C 2p"], [39.2, 42.9, 2, "96% Hf 5p"], [40.2, 42.8, 4, "96% Hf 5p", "DFT's"], [72.3, 33.6, 2, "96% Hf 5s", "DFT's"], [279.7, 435.4, 20, "99% C 1s", "DFT's"], [390.2, 601.4, 4, "100% N 1s", "DFT's"]], "BEB_cross_section_Å²": {"8 eV": 0.074, "10 eV": 1.34, "12 eV": 3.5, "15 eV": 7.66, "20 eV": 15.3, "30 eV": 25.9, "50 eV": 34.2, "70 eV": 35.7, "100 eV": 34.4, "200 eV": 27.0, "500 eV": 15.7, "1000 eV": 9.51}, "its_peak": {"eV": 70, "Å²": 35.7}, "BEB_rate_coefficient_for_Maxwellian_electrons_m³_per_s": {"kT = 2 eV": 1.8e-15, "kT = 3 eV": 1.1e-14, "kT = 5 eV": 6e-14, "kT = 10 eV": 2.7e-13}, "agreement": "Its first level, at 7.63 eV, is 1% above ωB97M-V's vertical ionisation energy. Its peak is 15% above that on Hartree–Fock's levels, and its rate at kT = 3 eV is 24% above theirs."}, "in_ωB97M-V": {"dipole_moment_D": 0.46, "mean_polarisability_Å³": 23.3}, "atoms_in_ωB97X-D3(BJ)_Å": "Hf 0.000 0.000 0.000; C -2.102 -1.299 0.461; C -1.543 -0.983 1.732; C -1.616 0.416 1.904; C -2.216 0.972 0.742; C -2.535 -0.092 -0.134; H -2.197 -2.294 0.026; H -1.130 -1.695 2.445; H -1.240 0.973 2.761; H -2.401 2.031 0.558; H -2.991 -0.002 -1.118; C 1.611 -1.567 1.126; C 2.418 -0.583 0.512; C 2.265 -0.696 -0.890; C 1.385 -1.783 -1.147; C 0.980 -2.319 0.095; H 1.506 -1.727 2.199; H 3.016 0.161 1.037; H 2.741 -0.064 -1.639; H 1.048 -2.118 -2.126; H 0.300 -3.159 0.238; N 0.744 1.774 0.791; H 0.171 2.534 1.127; H 1.676 2.128 0.633; N -0.369 0.412 -2.005; H -1.149 0.958 -2.343; H 0.325 0.367 -2.736", "run_times": ["ωB97X-D3(BJ) relaxations of a neutral species, with its vibrations, and its single points in four functionals and with spin–orbit coupling, and its ions at that structure, its Hartree–Fock orbitals and its dipole in small fields, in PySCF (27 atoms): 2,357 s on 16 vCPUs (AMD EPYC).", "ωB97X-D3(BJ) single points of a neutral and its cation, with the neutral's Hartree–Fock orbitals and G0W0 levels, in PySCF (27 atoms): 717 s on 16 vCPUs (Intel Xeon)."]}